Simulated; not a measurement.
{"formula": "C14H18N4O3", "space_group": "P-1", "property": "Bader charges", "method": {"name": "r²SCAN+rVV10, with Bader's analysis of the density", "program": "our DFT code", "known_error": "In our tests on over 100 crystals, our DFT code's and VASP's mean charges of an element differed by 0.01 e in the median, and by about 0.3 e at most, in perchlorates, where our DFT code's match a calculation with all the electrons."}, "notes": ["Sites are numbered by element in the order of the structure's list, and are given only where an element's atoms differ by 0.05 e or more.", "A Bader charge is not an oxidation state: in a salt it's usually smaller, and in an alloy it also counts how the atoms share the space.", "Our own script averages the atoms' charges, and gives any maximum of the density on a bond between two like atoms of a non-metal or metalloid to those atoms.", "The remaining notes are on the crystal's structure and ground state.", "In a crystal of molecules, the gap in r²SCAN+rVV10 was typically 35 to 45% narrower than by G₀W₀ in our tests."], "values": {"mean_charges_e": {"C": 0.44, "H": 0.14, "O": -1.16, "N": -1.32}, "charges_of_unlike_sites_e": {"C1": 0.53, "C2": 0.03, "C3": 0.0, "C4": 1.66, "C5": -0.01, "C6": -0.04, "C7": -0.04, "C8": 1.1, "C9": 0.46, "C10": 0.52, "C11": 0.52, "C12": 0.58, "C13": 0.45, "C14": 0.45, "H1": 0.04, "H2": 0.08, "H3": 0.5, "H4": 0.02, "H5": 0.05, "H6": 0.06, "H7": 0.05, "H8": 0.04, "H9": 0.45, "H10": 0.04, "H11": 0.01, "H12": 0.05, "H13": 0.05, "H14": 0.07, "H15": 0.07, "H16": 0.44, "H17": 0.02, "H18": 0.5}, "mean_basin_volumes_Å3": {"C": 8.8, "H": 5.7, "O": 13.8, "N": 16.4}}, "structure": {"cell": {"a": 7.758, "b": 10.301, "c": 10.489, "alpha": 105.96, "beta": 103.01, "gamma": 111.53}, "sites": [["C", "2i", 0.0073, 0.3138, 0.1326], ["C", "2i", 0.0683, 0.586, 0.2065], ["C", "2i", 0.1172, 0.4602, 0.1464], ["C", "2i", 0.1591, 0.2215, 0.9966], ["C", "2i", 0.1709, 0.684, 0.364], ["C", "2i", 0.1952, 0.8323, 0.4108], ["C", "2i", 0.2228, 0.6236, 0.4612], ["C", "2i", 0.2688, 0.4797, 0.0887], ["C", "2i", 0.2682, 0.1349, 0.5155], ["C", "2i", 0.2711, 0.9206, 0.5564], ["C", "2i", 0.2947, 0.711, 0.607], ["C", "2i", 0.3179, 0.8594, 0.6549], ["C", "2i", 0.3372, 0.5164, 0.6669], ["C", "2i", 0.4037, 0.9842, 0.135], ["H", "2i", 0.0923, 0.4652, 0.8166], ["H", "2i", 0.1086, 0.7098, 0.8222], ["H", "2i", 0.0898, -0.003, 0.9142], ["H", "2i", 0.0927, 0.6596, 0.1474], ["H", "2i", 0.1111, 0.0776, 0.4465], ["H", "2i", 0.1508, 0.8762, 0.3334], ["H", "2i", 0.2023, 0.5082, 0.4224], ["H", "2i", 0.1866, 0.4289, 0.5959], ["H", "2i", 0.2664, 0.1121, 0.866], ["H", "2i", 0.3101, 0.2514, 0.5812], ["H", "2i", 0.3331, 0.908, 0.183], ["H", "2i", 0.3606, 0.1335, 0.4508], ["H", "2i", 0.3504, 0.0696, 0.1443], ["H", "2i", 0.3686, 0.9199, 0.0235], ["H", "2i", 0.3795, 0.4979, 0.7639], ["H", "2i", 0.4137, 0.7117, 0.1783], ["H", "2i", 0.4428, 0.5127, 0.6137], ["H", "2i", 0.5117, 0.6264, 0.0657], ["O", "2i", 0.3041, 0.0668, 0.6134], ["O", "2i", 0.3462, 0.6629, 0.711], ["O", "2i", 0.3837, 0.9451, 0.7972], ["N", "2i", 0.0282, 0.1937, 0.0632], ["N", "2i", 0.1577, 0.0991, 0.9062], ["N", "2i", 0.2851, 0.3601, 0.0112], ["N", "2i", 0.3992, 0.618, 0.1045]], "relaxed_in": "r²SCAN+rVV10", "starting_structure": "a measured one from the Crystallography Open Database"}, "ground_state": {"method": "r²SCAN+rVV10", "program": "our DFT code", "energy_above_hull_meV_per_atom": 206, "magnetic_order": "none"}, "notes_on_the_results": {"notes": ["The basins leave out 5% of the cell, where the density is under 0.001 electrons per bohr³."]}, "run_times": {"this_property": ["Our DFT code, r²SCAN+rVV10 single point with Bader charges (78 atoms, 60 k-points): 37 s on 16 vCPUs (AMD EPYC)."]}}